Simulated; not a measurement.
{"formula": "CsRb(NH2)2", "space_group": "Pm", "property": "band gap", "method": {"name": "HSE06, without phonons or spin–orbit coupling, but for the values that name the coupling", "program": "dft", "known_error": "In our tests on 150 semiconductors to which it gave 1 to 4 eV, HSE06 missed the measured gap by 0.3 eV on average, and was up to about 1 eV too narrow in ionic ones."}, "notes": ["Coordinates of k are in the reciprocal axes of the conventional cell."], "values": {"band_gap_eV": 3.41, "gap_type": "indirect, but nearly direct", "valence_top_at": "zone-boundary point k = (0.5, 0.5, 0)", "conduction_bottom_at": "Γ", "least_direct_gap_eV": 3.43, "least_direct_gap_at": "Γ", "band_gap_with_spin_orbit_eV": 3.41}, "structure": {"cell": {"a": 4.933, "b": 4.006, "c": 6.516, "beta": 98.68}, "sites": [["Cs", "1a", 0, 0, 0], ["Rb", "1b", 0.4114, 0.5, 0.6041], ["N", "1a", 0.9131, 0, 0.5315], ["N", "1b", 0.4763, 0.5, 0.0853], ["H", "2c", 0.5434, 0.3023, 0.1793], ["H", "2c", 0.8755, 0.1971, 0.4308]], "relaxed_in": "r²SCAN+rVV10", "starting_structure": "a calculated one from the Open Quantum Materials Database"}, "ground_state": {"method": "r²SCAN+rVV10", "program": "dft", "energy_above_hull_meV_per_atom": 7, "band_gap_eV": 2.53, "magnetic_order": "none"}, "notes_on_the_results": {"notes": ["Spin–orbit coupling doesn't change the gap in r²SCAN on this structure, and so is taken not to change HSE06's."]}, "run_times": {"this_property": ["HSE06 single point with band energies (8 atoms, 72 k-points, bands at 2 k-points): 10 s on 16 vCPUs (Intel Xeon).", "r²SCAN single point, 2 runs (8 atoms): 8 s (72 k-points) and 17 s (320 k-points) on 4 vCPUs (Intel Xeon).", "r²SCAN single point with band energies, 2 runs (8 atoms, 72 k-points): 8 s (bands at 19 k-points) and 13 s (bands at 161 k-points) on 4 vCPUs (Intel Xeon).", "r²SCAN+SOC single point with band energies (8 atoms, 72 k-points, with a search for the band edges over many further k-points): 16 s on 16 vCPUs (Intel Xeon).", "Together these used 10 vCPU-minutes.", "Of these, the runs added for a study of the band edges with spin–orbit coupling (methods run: r²SCAN, r²SCAN+SOC) used 7.3 vCPU-minutes.", "A calculation may also rest on runs that weren't added for it."]}}